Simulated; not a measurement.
{"formula": "LaNiCuGa5", "space_group": "Imm2", "property": "optical response and colour of a metal", "method": {"name": "r²SCAN", "program": "dft", "known_error": "In our tests on 21 metals, its reflectance near 633 nm missed the measured one by 4 percentage points in the median, but by 19 to 28 in copper, TiN and AuAl₂, and in an earlier test by 38 in VN."}, "notes": ["The spectrum is that of independent particles, without local fields or spin–orbit coupling. The free electrons' damping isn't calculated, but taken as 0.1 eV. The transitions between bands are smeared by 0.1 eV, and their lifetimes, which would smooth peaks and dips, are left out.", "A reflectance is a flat surface's at normal incidence, and the colour is that of its mirror reflection in daylight. They and ε are means over polarisations. The film is free-standing and has that mean ε, and the sunlight is AM1.5G. The sphere is far smaller than the wavelength, and a value for a range is a mean over photon energy.", "r²SCAN misplaces the f levels of La, so the transitions from or to them are unreliable.", "The lowest plasmon is taken as the first energy at which ε₁ rises through zero with an ε₂ under 2, or under 5 if that zero is sharp. The strongest peak of energy loss can lie far higher. Over 8 eV ε₁ often grazes zero, so the plasmon can be many eV wide, and another zero could have counted. Its energy hasn't been tested against measurement."], "structure": {"cell": {"a": 4.042, "b": 6.961, "c": 9.719}, "sites": [["La", "2a", 0, 0, 0], ["Ni", "2b", 0, 0.5, 0.2345], ["Cu", "2b", 0, 0.5, 0.7582], ["Ga", "2b", 0, 0.5, -0.0008], ["Ga", "4d", 0, 0.1862, 0.6543], ["Ga", "4d", 0, 0.1954, 0.3475]], "relaxed_in": "r²SCAN", "starting_structure": "a calculated one from the Open Quantum Materials Database"}, "values": {"unscreened_plasma_energy_of_free_electrons_eV": 4.65, "least_unscreened_plasma_energy_over_polarisations_eV": 4.13, "polarisation_of_plasmon_and_onset": "along a", "lowest_plasmon_eV": 13.88, "interband_onset_eV": null, "reflectance_percent": {"450 nm": 57, "550 nm": 60, "633 nm": 62, "650 nm": 62}, "permittivity_at_633_nm": {"ε1": -4.4, "ε2": 29}, "interband_ε2": {"0.5 eV": 58, "0.75 eV": 38, "1 eV": 31, "1.25 eV": 26, "1.5 eV": 32, "2 eV": 28, "3 eV": 17, "5 eV": 8.1}, "plasmonic_quality_−ε1/ε2_at_633_nm": 0.15, "colour_CIELAB": {"L*": 82, "a*": 1, "b*": 3, "C*": 3}, "sunlight_absorbed_by_an_opaque_piece_percent": 38, "daylight_through_a_10_nm_film_percent": 18, "width_of_hyperbolic_range_eV": 0.0, "absorption_of_a_small_sphere_in_water_um2_per_um3": {"400 to 700 nm": 12, "700 to 1350 nm": 4.3}, "mean_interband_ε2_from_800_to_2500_nm": 34}, "ground_state": {"method": "r²SCAN", "program": "dft", "energy_above_hull_meV_per_atom": 52, "magnetic_order": "none"}, "notes_on_the_results": {"notes": ["The free electrons' plasma energy is 4.65 eV (5.1 along a, 4.1 along b and 4.7 along c). The plasmon is given for light polarised along a, where the crystal conducts best. That polarisation's ε₁ first rises through zero at 1.31 eV, but with an ε₂ of 24 that is too damped to count as a plasmon. The lowest zero that is sharp, or has little loss, is the plasmon at 13.88 eV.", "Up to 8 eV, the mean ε₂ of the transitions between bands has a local peak of 35 at 1.6 eV. For light polarised along a, the ε₂ of the transitions between bands is already over 1 at 0.3 eV, the lowest energy that is looked at, so no onset is given. A clear window, in which it stays under 1 just above the plasmon, is looked for only where the plasmon lies under 5 eV.", "At 633 nm, depending on the polarisation, it reflects 61% along a, 61% along b and 66% along c, a contrast of 5 points.", "The absorption of a small sphere of it in water has no strong, clear peak between 0.5 and 5 eV, but rises to 65 μm² per μm³ by 5 eV. The sphere's plasmon needs ε₁ near −3.5 and a small ε₂.", "From 1.56 eV to 1.90 eV, ε₁ is negative for one polarisation and positive for another, and that is the widest of several such stretches. But to count as hyperbolic it has to be larger in size than ε₂ in both, and no such range is 0.05 eV wide. Within that stretch it comes nearest at 1.71 eV, where ε is 0.44 + 33i along a, 5.9 + 34i along b and −6.2 + 37i along c."]}, "run_times": {"this_property": ["r²SCAN single point with independent-particle optics (8 atoms, 540 k-points, 270-point k-mesh for the optics, 116 bands, k·p interpolation between the k-points): 1.8 min on 4 vCPUs (AMD EPYC)."]}}